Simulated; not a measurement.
{"formula": "Rb2Hg3Te2", "space_group": "C2/m", "property": "effective masses", "method": {"name": "r²SCAN+rVV10 without spin–orbit coupling or phonons, as the bare bands' conductivity masses, averaged over each edge's carriers at 300 K", "program": "The DFT code and BoltzTraP2 26.3.1", "known_error": "In our tests against HSE06 with spin–orbit coupling, r²SCAN's mean masses were 8% off for the electrons of 12 semiconductors and 13% off for the holes of nine, which were mostly too light."}, "notes": ["A carrier's mass is the harmonic mean over directions.", "The distance to the next band is the least at one k-point, among the states within 0.1 eV of the edge.", "Spin–orbit coupling on its heavy atoms can change the masses markedly.", "Coordinates of k are in the reciprocal axes of the conventional cell.", "The remaining notes are on the crystal's structure and ground state.", "The ground state's two gaps alone don't show whether spin–orbit coupling has inverted the bands.", "With spin–orbit coupling a gap in r²SCAN+rVV10 is usually too narrow, unless the bands are inverted, so it needn't be nearer the real one than the gap without."], "caution": "Some of these results are doubtful; see the notes after them.", "values": {"electron_mass_mₑ": 0.22, "electron_masses_by_direction_mₑ": {"along b": 0.14, "at 13° from the normal to the ab plane": 0.19, "at 13° from a": 0.83}, "electron_density_of_states_mass_mₑ": 0.31, "effective_density_of_conduction_states_at_300_K_per_cm3": 4.3e+18, "conduction_bottom_at": "zone-boundary point k = (1, 0, 0)", "distance_to_the_next_conduction_band_eV": 1.28, "hole_mass_mₑ": 1.4, "hole_masses_by_direction_mₑ": {"at 5° from a": 0.62, "along b": 2.3, "at 5° from the normal to the ab plane": 6.8}, "hole_density_of_states_mass_mₑ": 3.0, "effective_density_of_valence_states_at_300_K_per_cm3": 1.3e+20, "valence_top_at": "zone-boundary point k = (1, 0, 0)", "distance_to_the_next_valence_band_eV": 0.11}, "structure": {"cell": {"a": 12.041, "b": 5.208, "c": 7.568, "beta": 99.75}, "sites": [["Rb", "4i", 0.3706, 0, 0.2189], ["Hg", "2a", 0, 0, 0], ["Hg", "4i", 0.104, 0, 0.4482], ["Te", "4i", 0.325, 0, 0.7147]], "relaxed_in": "r²SCAN+rVV10", "starting_structure": "a calculated one from the Alexandria database"}, "ground_state": {"method": "r²SCAN+rVV10", "program": "dft", "energy_above_hull_meV_per_atom": 50, "magnetic_order": "none"}, "notes_on_the_results": {"notes": ["Spin–orbit coupling may invert these bands, which would make these masses false.", "The remaining notes are on the crystal's structure and ground state.", "In r²SCAN+rVV10, a gap as narrow as this crystal's is often half the real one, or less."]}, "run_times": {"this_property": ["r²SCAN+rVV10 single point with band energies, 5 runs (7 atoms, 100 k-points): from 8 s (bands at 73 k-points) to 28 s (bands at 257 k-points) on 16 vCPUs, summing to 97 s.", "BoltzTraP2, band interpolation and Boltzmann transport (7 atoms, 3 bands, 587 irreducible k-points): 8 s on 4 vCPUs (AMD EPYC).", "Together these used 26 vCPU-minutes."]}}